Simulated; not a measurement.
{"formula": "Y2Ni4IrGa3", "space_group": "P-4m2", "property": "plasma frequency and Fermi velocity", "method": {"name": "r²SCAN", "program": "The DFT code and BoltzTraP2 26.3.1", "known_error": "In our tests on 28 metals, its plasma frequencies missed the measured ones by 13% in the median and were mostly too high, most of all in the magnets Fe and FeSn, at 1.7 and 2.6 times the measured."}, "notes": ["BoltzTraP2 interpolated the bands from 2115 irreducible k-points. The sums over the Fermi surface are at 300 K, without spin–orbit coupling. The plasma frequency is Drude's, unscreened. All electrons are taken to have one mean free path λ, which isn't calculated. Correlations that make electrons heavier are left out.", "These are the figures of the magnetic order that is given, and can change much with that order."], "caution": "The crystal's structure or ground state is in some doubt; see the notes after the results.", "values": {"plasma_frequency_eV": 3.66, "rms_fermi_velocity_1e5_m_per_s": 3.18, "resistivity_times_mean_free_path_1e-16_ohm_m2": 12.8, "lowest_plasma_frequency_eV": 2.33, "highest_plasma_frequency_eV": 4.17, "resistivity_times_mean_free_path_along_best_axis_1e-16_ohm_m2": 10.2, "resistivity_times_mean_free_path_along_worst_axis_1e-16_ohm_m2": 26.0, "spin_polarisation_of_current_percent": 8}, "structure": {"cell": {"a": 3.912, "c": 10.349}, "sites": [["Y", "2g", 0, 0.5, 0.2535], ["Ni", "1a", 0, 0, 0], ["Ni", "1b", 0.5, 0.5, 0], ["Ni", "2g", 0, 0.5, 0.6425], ["Ir", "1c", 0.5, 0.5, 0.5], ["Ga", "1d", 0, 0, 0.5], ["Ga", "2g", 0, 0.5, 0.8711]], "relaxed_in": "r²SCAN", "starting_structure": "a calculated one from the Alexandria database"}, "ground_state": {"method": "r²SCAN", "program": "dft", "energy_above_hull_meV_per_atom": 92, "magnetic_order": "ferromagnetic", "kind_of_order_is_decided_in_this_method": false}, "notes_on_the_results": {"notes": ["The plasma frequency is 4.17 eV in the ab plane and 2.33 along c, with a root mean square of 3.66.", "The resistivity times λ is 10.2 × 10⁻¹⁶ Ω m² in the ab plane and 26.0 along c, with a harmonic mean of 12.8.", "The mean plasma frequency is 2.69 eV for the majority spin and 2.48 eV for the minority spin, which add in squares. In these sums the two spins have 0.44 and 0.36 states per eV and atom, with root-mean-square velocities of 3.16 and 3.22 × 10⁵ m/s. With one relaxation time, the current's spin polarisation is 8%, in favour of the majority spin.", "The remaining notes are on the crystal's structure and ground state.", "The magnetic order is undecided, since the lowest states are too close to rank with confidence. DFT often gives a metal weak moments that the real one lacks, so this one's may not be real."]}, "run_times": {"this_property": ["r²SCAN single point with band energies, 13 runs (10 atoms, 648 k-points, spin-polarised): from 42 s (bands at 56 k-points) to 2.2 min (bands at 320 k-points) on 16 vCPUs (Intel Xeon), summing to 18 min.", "BoltzTraP2, band interpolation and Boltzmann transport, 5 runs (10 atoms, 21 bands): from 5 s (56 irreducible k-points) to 51 s (2,115 irreducible k-points) on 4 vCPUs (AMD EPYC), summing to 80 s.", "Together these used 4.8 vCPU-hours."]}}